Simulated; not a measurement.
{"formula": "BaCaMgSbP", "space_group": "Cmc2_1", "property": "point defect", "of": {"defect": "O on P's site"}, "method": {"name": "HSE06 supercell at one k-point, with the atoms held where r²SCAN+rVV10 left them after a search in PBEsol, and corrected for its size", "program": "VASP 6.6.1, with our DFT code for the band gap and the permittivities, and pydefect 0.10.1 for the correction"}, "notes": ["Charges from +1 to −1 were calculated, in a supercell of 50 atoms whose images lie 11.8 Å apart. There, at one mean-value k-point, away from Γ, VASP relaxed eleven defect structures with PBEsol, and then, with r²SCAN+rVV10, the best at each charge that the defect held. A relaxation stops, often at its first step in the second functional, once it is predicted to gain under 4 meV more in the first or 8 meV in the second, and that gain is counted. One that runs out of steps may have up to 50 meV left. The size correction (after Kumagai and Oba) uses a static permittivity of 13.8 to 16.6 by axis.", "Only the nearest neighbours are listed, so longer bonds may be left out.", "The remaining notes are on the crystal's structure and ground state.", "Without spin–orbit coupling, a narrow gap in r²SCAN+rVV10 of a compound of Sb, Te, Hg or Tl can be too wide as well as too narrow."], "values": {"host_band_gap_eV": 1.3, "stable_charges": [1, 0], "transition_levels": [{"charges": "+1/0", "above_valence_band_eV": 0.97, "below_conduction_band_eV": 0.33}]}, "structure": {"cell": {"a": 4.514, "b": 17.364, "c": 7.668}, "sites": [["Ba", "4a", 0, 0.2166, 0], ["Ca", "4a", 0, 0.0333, 0.3654], ["Mg", "4a", 0, 0.4073, 0.1951], ["Sb", "4a", 0, 0.4344, 0.5741], ["P", "4a", 0, 0.1574, 0.6087]], "relaxed_in": "r²SCAN+rVV10", "starting_structure": "a calculated one from the Open Quantum Materials Database"}, "ground_state": {"method": "r²SCAN+rVV10", "program": "our DFT code", "energy_above_hull_meV_per_atom": 21, "magnetic_order": "none"}, "notes_on_the_results": {"notes": ["VASP then ran HSE06 on three of the defect's structures and on the perfect cell, with the atoms held. Those are the states that were stable in r²SCAN or might become so, and the hybrid hasn't tested any other charge. The valence-band top is the perfect cell's highest level, moved by r²SCAN's step from its k-point to the true top, and the gap of 1.3 eV is HSE06's by our DFT code. These values leave out spin–orbit coupling, which narrows the ground state's gap by 0.08 eV.", "As the Fermi level rises through the gap, the defect's charge goes from +1 to 0. (+1/0) lies 0.97 eV above the valence-band top and 0.33 eV below the conduction-band bottom. No negative state was found to be stable in the gap (though the crossing (0/−1) lies only 0.14 eV inside the conduction band).", "Counting from the valence-band top, the study from r²SCAN+rVV10's energies, in the same gap, has (+1/0) at 0.91 eV.", "At a charge of +1, it has 2 Mg at 2.09 Å, 1 Ca at 2.35 Å and 1 Ba at 3.08 Å, where P had 2 Mg at 2.61 Å, 1 Ca at 2.85 Å and 3 Ba at 3.17 to 3.25 Å (of which 2 Ba are now 3.96 Å away), and lies 0.8 Å off the site. At a charge of 0, with one unpaired electron and 60% of the atoms' spin on one Mg, two Ba and one O, it has 1 Mg at 1.95 Å, 1 Ca at 2.26 Å and 2 Ba at 2.64 to 2.83 Å, where P had 2 Mg at 2.61 Å, 1 Ca at 2.85 Å and 3 Ba at 3.17 to 3.25 Å (of which 1 Ba is now 4.02 Å away and 1 Mg is now 3.72 Å away), and lies 0.9 Å off the site, and one Ca atom has moved 0.7 Å towards the defect's site."], "on_the_method": {"known_error": "Twenty donors' levels were 0.13 eV from measured ones on average, but the eight deeper than 0.1 eV were 0.3 off and the worst 1.2."}}, "run_times": {"this_property": ["Our DFT code, r²SCAN single point, 2 runs (10 atoms): 9 s (36 k-points) and 18 s (160 k-points) on 4 vCPUs (AMD EPYC).", "Our DFT code, r²SCAN single point with band energies, 2 runs (10 atoms, 36 k-points): 15 s (bands at 17 k-points) and 26 s (bands at 62 k-points) on 4 vCPUs (AMD EPYC).", "Our DFT code, HSE06 single point with band energies (10 atoms, 48 k-points, bands at 1 k-point): 1.9 min on 16 vCPUs (Intel Xeon).", "Our DFT code, r²SCAN single point with band energies (10 atoms, 80 k-points, bands at 4 k-points): 23 s on 4 vCPUs (Intel Xeon).", "Our DFT code, r²SCAN DFPT Γ-point phonons, permittivity and Born charges with their ground state (10 atoms, 80 k-points, 270-point k-mesh for the density and further k-points of its own for the field's response): 2.5 min on 16 vCPUs (Intel Xeon).", "pydefect, finite-size charge corrections, 12 runs: 1 to 3 s each on 4 vCPUs (AMD EPYC), summing to 25 s.", "Its runs, timed or not, include those on the perfect crystal, and the semilocal search for the defect's structures."]}}